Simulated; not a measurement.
{"formula": "CoSb2O6", "space_group": "P4_2/mnm", "property": "sound speeds, the Debye temperature, and rough estimates of the thermal conductivity", "method": {"name": "Christoffel's equation for sound, starting from the crystal as relaxed in r²SCAN+U (U = 2.3 eV on Co)", "program": "dft", "run_in": "r²SCAN+U", "by_quantity": ["Debye temperature, longitudinal speed of sound, transverse speed of sound: r²SCAN+U, from the elastic constants"], "in_general": "The elastic constants, from strained cells in the ground state's own method, give the speeds and the Debye temperature. Cahill's model gives the conductivity of a glass, and Slack's formula a rough one for the crystal, with no scattering calculated and the anharmonicity guessed from Poisson's ratio. In our test on 51 measured crystals, with r²SCAN's elastic constants, Slack's was typically off by a factor of 2.6, either way. The ground state's own program gives the stresses. Our own scripts fit the elastic constants to them, and apply the published formulas."}, "structure": {"cell": {"a": 4.671, "c": 9.327}, "sites": [["Co", "2a", 0, 0, 0], ["Sb", "4e", 0, 0, 0.3322], ["O", "4f", 0.3105, 0.3105, 0], ["O", "8j", 0.3011, 0.3011, 0.3266]], "relaxed_in": "r²SCAN+U (U = 2.3 eV on Co)", "starting_structure": "a measured one from the Crystallography Open Database"}, "values": {"longitudinal_sound_speed_of_a_polycrystal_in_km/s": 7.13, "shear_sound_speed_of_a_polycrystal_in_km/s": 3.89, "Debye_mean_of_the_sound_speeds_in_km/s": 4.25, "highest_sound_speed_in_any_direction_in_km/s": 8.04, "lowest_sound_speed_in_any_direction_in_km/s": 2.62, "acoustic_impedance_of_a_polycrystal_in_MRayl": 46.3, "Debye_temperature_from_the_elastic_constants_in_K": 564, "least_lattice_thermal_conductivity_at_300_K_by_Cahill's_model_in_W/(m_K)": 1.31, "lattice_thermal_conductivity_at_300_K_by_Slack's_formula_in_W/(m_K)": 9.4}, "notes_on_the_results": {"notes": ["Sound, from the elastic constants by the DFT code's r²SCAN+U: in a polycrystal 7.13 km/s lengthwise and 3.89 in shear, from a bulk modulus of 199 GPa, a shear modulus of 98.4 GPa and a density of 6.50 g/cm³. Its acoustic impedance is 46.3 MRayl.", "The three waves' speeds in km/s are 6.26, 5.46 and 3.84 along a; 8.04, 3.84 and 3.84 along c. Over all directions they range from 2.62 to 8.04.", "Debye temperature: 564 K, from a mean speed of 4.25 km/s, which is over the single crystal's directions and weights the slowest waves most.", "Cahill's model gives 1.31 W/(m K) at 300 K for the conductivity that its lattice would have as a glass, which is roughly the least that it could have.", "Slack's formula gives 9.4 W/(m K) at 300 K, for 18 atoms in the primitive cell and a Grüneisen parameter of 1.70, which is only guessed from Poisson's ratio, 0.29. No scattering of phonons was calculated."]}, "run_times": {"this_calculation": ["r²SCAN+U relaxation in a fixed cell for the elastic constants, 7 runs (36 atoms, 54 k-points, spin-polarised): from 73 s (3 steps) to 3.1 min (5 steps) on 16 vCPUs, summing to 17 min."]}}